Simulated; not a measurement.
{"formula": "Sr2Bi2O2Se3", "space_group": "C2/m", "property": "point defect", "of": {"defect": "Li on Sr's site"}, "method": {"name": "r²SCAN supercell at one k-point, searched from several starting structures in PBEsol, corrected for its size, and set against HSE06's band edges", "program": "VASP 6.6.1, with our DFT code for the band edges and the permittivity, and pydefect 0.10.1 for the correction", "known_error": "Twenty-four acceptors' levels were 0.26 eV from measured ones on average, and mostly too deep; formation energies were 0.5 eV off for Schottky and Frenkel pairs, nearly all in halides, and a like calculation of neutral oxygen vacancies was 0.8 eV off."}, "notes": ["Charges from +1 to −1 were calculated, in a supercell of 54 atoms whose images lie 10.2 Å apart. There, at one mean-value k-point, away from Γ, VASP relaxed nine defect structures with PBEsol, and then, with r²SCAN, the best at each charge that the defect held. A relaxation stops, often at its first step in the second functional, once it is predicted to gain under 4 meV more in the first or 8 meV in the second, and that gain is counted. One that runs out of steps may have up to 50 meV left. The size correction (after Kumagai and Oba) uses a static permittivity of 12 to 83 by axis.", "Only the nearest neighbours are listed, so longer bonds may be left out.", "The remaining notes are on the crystal's structure and ground state.", "Without spin–orbit coupling, the gap in r²SCAN of a compound of Pb, Bi or Po can be far wider than the real one, as it is in PbTe and Bi₂Te₃.", "With spin–orbit coupling a gap in r²SCAN is usually too narrow, so it needn't be nearer the real one than the gap without."], "caution": "Some of these results are doubtful; see the notes after them.", "structure": {"cell": {"a": 13.566, "b": 4.101, "c": 9.581, "beta": 123.17}, "sites": [["Sr", "4i", 0.1069, 0, 0.3977], ["Bi", "4i", 0.3086, 0, 0.8624], ["O", "4i", 0.3126, 0, 0.6479], ["Se", "2a", 0, 0, 0], ["Se", "4i", 0.3714, 0, 0.2858]], "relaxed_in": "r²SCAN", "starting_structure": "a measured one from the Crystallography Open Database"}, "values": {"host_band_gap_eV": 1.69, "stable_charges": [0, -1], "transition_levels": [{"charges": "0/-1", "above_valence_band_eV": 0.01, "below_conduction_band_eV": 1.68, "kind": "shallow acceptor"}], "formation_energy_with_fermi_level_at_valence_band_top_eV": {"0": 0.87, "-1": 0.88}, "formation_energy_with_fermi_level_in_mid_gap_eV": 0.03, "growth_for_these_energies": {"favours_the_defect": "most", "chemical_potentials_from_elements_at_0_K_eV": {"Li": -2.04, "Sr": -4.61}, "in_equilibrium_with": ["solid Bi₂Se₃ from the Materials Project", "solid Li₃BiO₃ from the Materials Project", "solid LiBiSe₂ (structure by analogy)", "solid Li₂SeO₃ (structure by analogy)"]}}, "ground_state": {"method": "r²SCAN", "program": "our DFT code", "energy_above_hull_meV_per_atom": 0, "magnetic_order": "none"}, "notes_on_the_results": {"notes": ["Aligned by the mean electrostatic potential, HSE06's valence-band top lies 0.18 eV below r²SCAN's, and its conduction-band bottom 0.03 eV above r²SCAN's, whose gap is 1.48 eV with the supercell's settings. These values leave out spin–orbit coupling, which narrows the ground state's gap by 0.45 eV. Unless it is said below, a deep level stays put while those edges move, so its depth changes by that edge's shift.", "The level (0/−1) is shallow: no deeper state of its hole was found by a search that began in PBEsol, and a hydrogen-like model with a calculated band mass of 0.46 free-electron masses binds it by under 0.01 eV.", "At a charge of −1, it has 3 O at 1.96 to 2.06 Å and 1 Se at 3.33 Å, where Sr had 3 O at 2.48 Å and 3 Se at 3.25 to 3.44 Å (of which 2 Se are now 4.26 Å away), and lies 0.9 Å off the site.", "With the Fermi level at the valence-band top, the formation energy is 3.11 eV at a charge of +1. By these runs that charge is never stable, and in a larger cell the defect may not keep it.", "O₂ is taken as no richer than at 1000 K and 1 bar, and all else is at 0 K. With the Fermi level less than 0.81 eV below the conduction-band bottom its energy is below zero, so it would form until it had pushed the Fermi level back.", "The remaining notes are on the crystal's structure and ground state.", "The crystal's relaxation began in space group P2_1/c with 18 atoms in the primitive cell, and ended within 0.03 Å of the higher symmetry of space group C2/m."]}, "run_times": {"this_property": ["Our DFT code, r²SCAN single point (9 atoms, 48 k-points): 8 s on 4 vCPUs (AMD EPYC).", "Our DFT code, HSE06 single point with band energies (9 atoms, 81 k-points, bands at 5 k-points): 2.6 min on 16 vCPUs (AMD EPYC).", "Our DFT code, r²SCAN single point with band energies (9 atoms, 108 k-points, bands at 4 k-points): 24 s on 4 vCPUs (AMD EPYC).", "Our DFT code, r²SCAN DFPT Γ-point phonons, permittivity and Born charges with their ground state (9 atoms, 81 k-points, 375-point k-mesh for the density and further k-points of its own for the field's response): 1.9 min on 16 vCPUs (AMD EPYC).", "pydefect, finite-size charge corrections, 9 runs: 2 to 3 s each on 4 vCPUs (AMD EPYC), summing to 21 s.", "Its runs, timed or not, include those on the perfect crystal, and any on an element, but not those behind its hull of competing phases."]}}